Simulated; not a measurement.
{"formula": "TlV(SO4)2", "space_group": "P-3", "property": "electric field gradients and quadrupole couplings", "method": {"name": "r²SCAN+U (U = 1 eV on V)", "program": "dft", "known_error": "In our tests on 74 crystals, none a known magnet or with a U, 83 quadrupole couplings lay typically 10% from the measured ones, but small ones can be far off, and in four salts with nearly degenerate d orbitals Fe's Mössbauer splittings were mostly 1.6 to 3 times too large."}, "notes": ["The gradients are for atoms at rest. Vzz is the tensor's principal value of largest size. A coupling is the size of eQVzz/h, for the isotope's tabulated quadrupole moment Q (Stone, IAEA, INDC(NDS)-0833, 2021). A site's number counts its element's sites in the structure's order.", "Spin–orbit coupling is left out, which can move the gradients at and beside Tl. In our tests it moved some heavy elements' by next to nothing, and Bi's in Bi₂Se₃ by over half.", "We haven't compared a gradient at Tl with measurement, so the known error doesn't cover it.", "The gradients are those of the magnetic state, whose order, uneven filling of the orbitals or slight distortion can give a site a gradient or an asymmetry that the structure's symmetry forbids. Where it makes a site's atoms differ, the largest is given. An NQR line leaves out the hyperfine field of that order, which would split it.", "The remaining notes are on the crystal's structure and ground state.", "In our tests on oxides, the gap in r²SCAN with a U missed measured ones by 0.5 eV on average, and was about as often too wide as too narrow.", "r²SCAN+U can choose the wrong magnetic order, or give one to a crystal that really has none."], "caution": "The crystal's structure or ground state is in some doubt; see the notes after the results.", "values": {"sites": {"Tl": {"Vzz_1e21_V_per_m2": 6.46, "asymmetry": 0.0}, "V": {"Vzz_1e21_V_per_m2": 7.45, "asymmetry": 0.0, "Vzz_axis": "along c", "isotope": "51V", "quadrupole_coupling_size_MHz": 9.37, "highest_NQR_line_MHz": 2.01}, "S": {"Vzz_1e21_V_per_m2": -2.81, "asymmetry": 0.0, "isotope": "33S", "quadrupole_coupling_size_MHz": 4.72, "highest_NQR_line_MHz": 2.36}, "O1": {"Vzz_1e21_V_per_m2": 12.7, "asymmetry": 0.0, "isotope": "17O", "quadrupole_coupling_size_MHz": 7.85, "highest_NQR_line_MHz": 2.35}, "O2": {"Vzz_1e21_V_per_m2": 14.2, "asymmetry": 0.1, "isotope": "17O", "quadrupole_coupling_size_MHz": 8.77, "highest_NQR_line_MHz": 2.63}}}, "structure": {"cell": {"a": 4.844, "c": 8.366}, "sites": [["Tl", "1a", 0, 0, 0], ["V", "1b", 0, 0, 0.5], ["S", "2d", "1/3", "2/3", 0.2975], ["O", "2d", "1/3", "2/3", 0.1236], ["O", "6g", 0.065, 0.3607, 0.3576]], "relaxed_in": "r²SCAN+U (U = 1 eV on V)", "starting_structure": "a calculated one from the Alexandria database"}, "ground_state": {"method": "r²SCAN+U", "program": "dft", "energy_above_hull_meV_per_atom": 0, "magnetic_order": "ferromagnetic", "kind_of_order_is_decided_in_this_method": false}, "notes_on_the_results": {"notes": ["By Löwdin's projections, V's d orbitals hold 3.14 electrons, and dxy + dx²−y² − (dxz + dyz)/2 − dz² is +0.52, with z along the axis of Vzz. These counts move charge from anions to cations, so they compare only between sites with like neighbours, and to about 0.03 electron. A positive imbalance makes Vzz more positive, but uneven p orbitals, which aren't counted, often outweigh it.", "The remaining notes are on the crystal's structure and ground state.", "The magnetic order is undecided, since the lowest states are too close to rank with confidence.", "The electrons with a U may settle in several states, and this is the lowest that a search found in this cell."]}, "run_times": {"this_property": ["r²SCAN+U single point with electric field gradients (12 atoms, 288 k-points, spin-polarised): 23 s on 16 vCPUs (Intel Xeon).", "r²SCAN+U single point (12 atoms, 288 k-points, spin-polarised): 24 s on 16 vCPUs (Intel Xeon).", "Together these used 13 vCPU-minutes."]}}